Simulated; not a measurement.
{"formula": "Al2O3", "space_group": "R-3c", "property": "point defect", "of": {"defect": "Sc on Al's site"}, "method": {"name": "DD-RSH-CAM supercell at one k-point, with the atoms relaxed from where r²SCAN left them after a search in PBEsol, and corrected for its size, with r²SCAN's changes of energy in a larger supercell of 190 atoms", "program": "VASP 6.6.1, with our DFT code for the band gap and the permittivities, and pydefect 0.10.1 for the correction", "known_error": "This sort of defect wasn't checked systematically, but donors' levels deeper than 0.1 eV were 0.4 eV from measured ones on average, and anion vacancies' 0.2 eV; those tests had no larger supercell and no relaxation in the hybrid. This method failed a later check on 3d metals on a host atom's site, though it would have passed without the cases in Ge. It missed 4 of 13 measured levels, and we allowed at most a fifth. With each missed one put at a band edge, it was off by 27% of the gap on average, and a guess of mid-gap by 28%. That leaves out 32 more, which it hadn't settled or hadn't been run for. Of the 8 in hosts other than Ge it missed 1, and was off by 19%, against that guess's 23%."}, "notes": ["Charges from +2 to −4 were calculated, in a supercell of 80 atoms whose images lie 9.5 Å apart. There, at one mean-value k-point, away from Γ, VASP relaxed 36 defect structures with PBEsol, and then, with r²SCAN, the best at each charge that the defect held. A relaxation stops, often at its first step in the second functional, once it is predicted to gain under 4 meV more in the first or 8 meV in the second, and that gain is counted. One that runs out of steps may have up to 50 meV left. The size correction (after Kumagai and Oba) uses a static permittivity of 9.3 to 11.3 by axis.", "An electron that might trap itself beside it wasn't sought.", "The remaining notes are on the crystal's structure and ground state.", "The gap in r²SCAN is typically 20 to 30% too narrow, by our tests."], "caution": "Some of these results are doubtful; see the notes after them.", "values": {"stable_charges": null, "transition_levels": null}, "structure": {"cell": {"a": 4.759, "c": 12.995}, "sites": [["Al", "12c", 0, 0, 0.1481], ["O", "18e", 0.3064, 0, 0.25]], "relaxed_in": "r²SCAN", "starting_structure": "a measured one from the Crystallography Open Database"}, "ground_state": {"method": "r²SCAN", "program": "our DFT code", "energy_above_hull_meV_per_atom": 0, "magnetic_order": "none"}, "notes_on_the_results": {"notes": ["VASP then relaxed the perfect cell and seven of the defect's structures in DD-RSH-CAM, on the same lattice. The perfect cell's atoms hardly moved. The valence-band top is the perfect cell's highest level, moved by r²SCAN's step from its k-point to the true top. The gap of 10.05 eV is DD-RSH-CAM's by our DFT code on r²SCAN's structure, less the 0.01 eV by which relaxing narrowed it at the cell's k-point. DD-RSH-CAM's share of exact exchange falls from 100% at short range to 33% at long range, which is the inverse of the crystal's electronic permittivity, and is half way between at 0.3 Å.", "With r²SCAN, VASP also relaxed the states that are stable or nearly so in a larger supercell, of 190 atoms whose images lie 12.7 Å apart, and corrected them likewise. That changed their energies by +0.04 eV at +1, −0.03 eV at 0, −0.08 eV at −1 and +0.04 eV at −2. DD-RSH-CAM wasn't run in that cell, and its energies at those charges are given the same changes.", "Its levels in DD-RSH-CAM aren't settled, since not every run finished soundly.", "Counting from the valence-band top, the study from r²SCAN's energies, in HSE06's gap of 8.1 eV, has (+1/0) at 0.94 eV; (0/−1) at 7.78 eV. That puts (+1/0) 7.15 eV and (0/−1) 0.31 eV below HSE06's conduction-band bottom. That study's energy at a charge of +1 isn't plain r²SCAN's, whose self-interaction tends to spread a carrier. The trapped hole's energy is taken from its orbital, as calculated in the same structure without that carrier. Not all of that study's levels are settled.", "These further numbers aren't settled. By DD-RSH-CAM's own states, at +2, +1, 0, −1, −2 and −4, (+2/+1) lies 0.78 eV above the valence-band top, (+1/0) lies 1.62 eV above the valence-band top, (0/−1) lies 0.92 eV below the conduction-band bottom and (−1/−2) lies 0.40 eV below the conduction-band bottom.", "This defect has settled charges or levels only in r²SCAN, so no other functional confirms them.", "Across a series of dopants on Al's site in this crystal, r²SCAN, HSE06 and DD-RSH-CAM agree on the trend of the levels that all three give as values. Among 5 dopants, 13 pairs of those levels have the same charges and lie at least 5% of the gap apart in some functional, and all three put 13 of these pairs in the same order. That leaves out any level that one of them doesn't settle, on which they may agree less. On whether a dopant can turn positive, negative, both or neither anywhere in the gap, they agree for 6 of the 6 whose stable charges all three give."]}, "run_times": {"this_property": ["Our DFT code, r²SCAN DFPT permittivity and Born charges with their ground state (10 atoms, 100 k-points, further k-points of its own for the field's response): 6 s on 4 vCPUs (AMD EPYC 9R45).", "Our DFT code, RPA@r²SCAN dielectric matrix at one q-point with its ground state (10 atoms, 9 k-points, 763 empty bands, 150 eV screening cutoff): 12 s on 4 vCPUs (Intel Xeon).", "Our DFT code, DD-RSH-CAM single point (10 atoms, 4×4×4 k-mesh): 7 s on 16 vCPUs (AMD EPYC).", "Our DFT code, DD-RSH-CAM's screened stand-in single point with band energies (10 atoms, 4×4×4 k-mesh, bands at 1 k-point): 6 s on 16 vCPUs (AMD EPYC).", "Our DFT code, r²SCAN single point (10 atoms, 100 k-points): 6 s on 4 vCPUs (Intel Xeon).", "Our DFT code, HSE06 single point with band energies (10 atoms, 4×4×4 k-mesh, bands at 1 k-point): 9 s on 16 vCPUs (AMD EPYC).", "Our DFT code, r²SCAN single point with band energies (10 atoms, 6×6×6 k-mesh, bands at 4 k-points): 5 s on 4 vCPUs (Intel Xeon).", "Our DFT code, r²SCAN DFPT Γ-point phonons, permittivity and Born charges with their ground state (10 atoms, 100 k-points, further k-points of its own for the field's response): 9 s on 16 vCPUs (AMD EPYC).", "pydefect, finite-size charge corrections, 50 runs: 1 to 3 s each on 4 vCPUs (AMD EPYC), summing to 2.0 min.", "Its runs, timed or not, include those on the perfect crystal, and the semilocal search for the defect's structures."]}}